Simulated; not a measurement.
{"formula": "CrPd2", "space_group": "Immm", "property": "altermagnetism and spin splitting", "method": {"name": "r²SCAN", "program": "dft", "known_error": "Its classing of a given order agreed with a second analysis for all 137 antiferromagnets in our tests, so it is as sure as the calculated order and structure."}, "notes": ["The remaining notes are on the crystal's structure and ground state.", "r²SCAN can give a metal moments that are too large, or that the real one lacks, and can choose the wrong order.", "r²SCAN's large moments on Cr made several metals' volumes over 5% too large in our tests."], "values": {"is_altermagnet": false, "largest_spin_moment_within_a_sphere_μB": 3.31}, "structure": {"cell": {"a": 2.794, "b": 3.778, "c": 8.35}, "sites": [["Cr", "2a", 0, 0, 0], ["Pd", "4i", 0, 0, 0.3365]], "relaxed_in": "r²SCAN", "starting_structure": "a calculated one from the Alexandria database"}, "ground_state": {"method": "r²SCAN", "program": "dft", "energy_above_hull_meV_per_atom": 0, "magnetic_order": "antiferromagnetic"}, "notes_on_the_results": {"notes": ["In the calculated order, spins are opposed in all of the Cr–Cr pairs at 2.79 Å and in all at 3.78 Å. The real crystal's pattern can be another.", "It isn't an altermagnet, since a translation takes one spin's atoms to the other's, which makes the two spins' bands the same at every k-point. None of the orders that were searched is one."]}}